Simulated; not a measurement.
{"formula": "La3Co2Ge7", "space_group": "Cmmm", "property": "Bader charges", "method": {"name": "r²SCAN, with Bader's analysis of the density", "program": "our DFT code", "known_error": "In our tests on over 100 crystals, our DFT code's and VASP's mean charges of an element differed by 0.01 e in the median, and by about 0.3 e at most, in perchlorates, where our DFT code's match a calculation with all the electrons."}, "notes": ["Sites are numbered by element in the order of the structure's list, and are given only where an element's atoms differ by 0.05 e or more.", "A Bader charge is not an oxidation state: in a salt it's usually smaller, and in an alloy it also counts how the atoms share the space.", "Our own script averages the atoms' charges, and gives any maximum of the density on a bond between two like atoms of a non-metal or metalloid to those atoms.", "Electrons between the atoms, as in an electride, count as an atom's unless the density has a maximum there.", "The remaining notes are on the crystal's structure and ground state.", "r²SCAN puts the magnetic metals Cr, Fe and Co too low in energy beside many of their compounds, so one that has been made can seem unstable, most of all where that element is among its competing phases."], "caution": "The crystal's structure or ground state is in some doubt; see the notes after the results.", "values": {"mean_charges_e": {"La": 1.45, "Co": -0.39, "Ge": -0.51}, "charges_of_unlike_sites_e": {"La1": 1.4, "La2": 1.48, "Ge1": -0.48, "Ge2": -0.83, "Ge3": -0.34, "Ge4": -0.37}, "mean_basin_volumes_Å3": {"La": 21.2, "Co": 14.3, "Ge": 21.2}}, "structure": {"cell": {"a": 4.283, "b": 25.793, "c": 4.351}, "sites": [["La", "2a", 0, 0, 0], ["La", "4j", 0, 0.3158, 0.5], ["Co", "4i", 0, 0.1273, 0], ["Ge", "2c", 0.5, 0, 0.5], ["Ge", "4i", 0, 0.2195, 0], ["Ge", "4i", 0, 0.4099, 0], ["Ge", "4j", 0, 0.09, 0.5]], "relaxed_in": "r²SCAN", "starting_structure": "a guess, made by putting other elements into another crystal's structure, and relaxing or resizing it with learned potentials"}, "ground_state": {"method": "r²SCAN", "program": "our DFT code", "energy_above_hull_meV_per_atom": 55, "magnetic_order": "ferromagnetic"}, "notes_on_the_results": {"notes": ["The remaining notes are on the crystal's structure and ground state.", "DFT often gives a metal weak moments that the real one lacks, so this one's may not be real."]}, "run_times": {"this_property": ["Our DFT code, r²SCAN single point with Bader charges (12 atoms, 480 k-points, spin-polarised): 68 s on 16 vCPUs (AMD EPYC)."]}}